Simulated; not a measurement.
{"formula": "CaMg4In5", "space_group": "P4/mmm", "property": "plasma frequency and Fermi velocity", "method": {"name": "r²SCAN", "program": "The DFT code and BoltzTraP2 26.3.1", "known_error": "In our tests on 28 metals, its plasma frequencies missed the measured ones by 13% in the median and were mostly too high, most of all in the magnets Fe and FeSn, at 1.7 and 2.6 times the measured."}, "notes": ["BoltzTraP2 interpolated the bands from 3900 irreducible k-points. The sums over the Fermi surface are at 300 K, without spin–orbit coupling. The plasma frequency is Drude's, unscreened. All electrons are taken to have one mean free path λ, which isn't calculated. Correlations that make electrons heavier are left out."], "structure": {"cell": {"a": 3.758, "c": 16.945}, "sites": [["Ca", "1a", 0, 0, 0], ["Mg", "2g", 0, 0, 0.214], ["Mg", "2g", 0, 0, 0.4044], ["In", "1d", 0.5, 0.5, 0.5], ["In", "2h", 0.5, 0.5, 0.1208], ["In", "2h", 0.5, 0.5, 0.3087]], "relaxed_in": "r²SCAN", "starting_structure": "a calculated one from the Alexandria database"}, "values": {"plasma_frequency_eV": 7.22, "rms_fermi_velocity_1e5_m_per_s": 11.4, "resistivity_times_mean_free_path_1e-16_ohm_m2": 11.4, "lowest_plasma_frequency_eV": 5.03, "highest_plasma_frequency_eV": 8.09, "resistivity_times_mean_free_path_along_best_axis_1e-16_ohm_m2": 9.41, "resistivity_times_mean_free_path_along_worst_axis_1e-16_ohm_m2": 19.5}, "ground_state": {"method": "r²SCAN", "program": "dft", "energy_above_hull_meV_per_atom": 59, "magnetic_order": "none"}, "notes_on_the_results": {"notes": ["The plasma frequency is 8.09 eV in the ab plane and 5.03 along c, with a root mean square of 7.22. On their own k-mesh, these sums have 0.37 states per eV and atom at the Fermi level.", "The resistivity times λ is 9.41 × 10⁻¹⁶ Ω m² in the ab plane and 19.5 along c, with a harmonic mean of 11.4."]}, "run_times": {"this_property": ["r²SCAN single point with band energies (10 atoms, 256 k-points, bands at 44 k-points): 21 s on 4 vCPUs (AMD EPYC).", "r²SCAN single point with band energies, 12 runs (10 atoms, 256 k-points): from 9 s (bands at 108 k-points) to 36 s (bands at 1,467 k-points) on 16 vCPUs (AMD EPYC), summing to 3.9 min.", "BoltzTraP2, band interpolation and Boltzmann transport, 5 runs (10 atoms, 13 bands): from 16 s (225 irreducible k-points) to 44 s (1,467 irreducible k-points) on 4 vCPUs (AMD EPYC), summing to 2.4 min.", "BoltzTraP2, band interpolation and Boltzmann transport (10 atoms, 13 bands, 3,900 irreducible k-points): 2.7 min on 32 vCPUs (AMD EPYC).", "Together these used 2.7 vCPU-hours."]}}